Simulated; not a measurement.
{"film": "amorphous In–Ga–Zn oxide (In:Ga:Zn = 1:1:2)", "defect": "an oxygen vacancy", "series": "Oxygen vacancies in amorphous In–Ga–Zn oxide (In:Ga:Zn = 1:1:2), from site to site", "method": "Plane-wave PAW DFT in our DFT code, at the one k-point (¼, ¼, ¼) and at the film's own fixed lattice. r²SCAN found the structures, with the middle of a smooth cutoff at 330 eV in the searches and then at 540 eV. HSE06, DD-PBE0 and HISS are single points at those structures, at 510 eV. DD-PBE0 has 1/ε∞ = 0.28 of exact exchange, by the film's calculated ε∞, and HISS is a double range-separated hybrid. An even number of electrons was relaxed without spin, and then tested for a lower magnetic state in r²SCAN, but in the hybrids only at saddles with a narrow gap. \"HSE06, relaxed\" is no single point, but has each structure converged again in HSE06. At each charge DFT relaxed starting structures about the site, and for a full shell that stayed there a learned potential proposed more. The lowest form at the site was taken, which needn't be the lowest in the cell. Where hops were searched, it then settled, step by step, into any lower minimum that it reaches with its electrons kept, either over less than 0.2 eV or, if that minimum is no hop away, by a way no higher than its lowest hop. Values are for the settled form unless they say otherwise. A vacancy lies at that O site of the perfect film which is left over when all O are matched to those by the least movement, so it can move while trapped electrons stay on some of the same metals. An ionised one often settles at another site, and its main level then includes that move. Annealing, which wasn't done, would let an ionised one find lower sites and the glass close up further about it, and so raise its levels. A formation energy has the Fermi level at the conduction edge, counts O from ½O₂ and H from ½H₂ at rest, and has Kumagai and Oba's correction for a charge's images. A level (q/q′) is the Fermi level at which those charges tie. Levels are counted from the same method's conduction edge in the perfect cell, with its atoms at rest, so a negative one is in the gap and a positive one in the band. That edge is at Γ, from a 2×2×2 mesh. Electrons that spread over more than a quarter of the atoms are the band's, and give no value. Atoms' shares and charges, lengths and harmonic wavenumbers are r²SCAN's. A free energy adds the ideal gas and three modes for each atom that comes or goes, and no other change in the film's vibrations or edges. To see whether the glass itself had relaxed, each full shell's form was undone, with any missing O put back in the best of up to 25 holes. A form one hop away wasn't, and may include such a gain. It's the end of one of the lowest few hops, and others may end lower. In, Ga and Zn count as bonded to O within 2.65, 2.35 and 2.5 Å, and to H within 2.45, 2.2 and 2.25. A bond to O is broken or made if it passes that by 0.15 Å on both sides. Coordinates are in Å from the O, the vacant site, the H or the middle of two H.", "film's_making": "The film is modelled by 8 cubic, periodic and stoichiometric cells of 162 atoms, with no surface and no hydrogen of their own. A learned potential cooled each from a melt, at 30 K/ps from 1,900 to 700 K, at no pressure. Most compositions were cooled more slowly, but those like this one then tend to crystallise. r²SCAN relaxed the cells to zero pressure, though a cube keeps a shear stress of about 1 GPa, and aged them: it put a vacancy (neutral, and +2) or a proton at each O, or a hydride beside each metal atom, relaxed, undid that and relaxed again, and kept any form that was over 0.04 eV lower with no O–O or metal–metal bond. A wider search can still find lower ones. A sputtered or ALD film isn't made so, and its structure may differ.", "known_errors": "At 34 sites r²SCAN's search was repeated with twice the effort and another seed. Of their 60 forms, 49 kept their energy within 0.05 eV. Seven came out lower, by up to 0.4 eV (about 30% of r²SCAN's gap), and four higher, by up to 0.75. Forms in five compositions were relaxed again in cells eight times as large, in r²SCAN at the lower cutoff and with no new search. Some bare vacancies then gave their electrons to the band, and fell by 0.4 to 1.5 eV (30% of r²SCAN's gap or more), so the small cell can hold forms that a film wouldn't. They were all three neutral ones whose filled level lay within 0.3 eV of the conduction edge, three of 13 from there to 0.7, and seven of nine at +1 within 0.6, but none of 13 deeper forms. With electrons kept at the defect, 39 levels moved by 0.05 eV (root mean square; 4% of that gap), and 81 formation energies by 0.06, but 20 others, in which more than five atoms move over 0.5 Å, by 0.18 (15%). At the same structures, 16 r²SCAN levels differed in VASP by 0.04 eV, and 40 formation energies by 0.07 (root mean squares; 3 and 5% of the gap). From each method's conduction edge, 29 levels lay on average 0.57 eV higher in r²SCAN than in the RPA with G₀W₀'s edge, and 0.40 higher in HSE06 (19 and 14% of G₀W₀'s gap). DD-PBE0's and HISS's differed from the RPA's by 2 and 5% of it (root mean squares), though their gaps are 17% wider. Where the ionised vacancy barely stays at its site, how far it settles depends on the search. ", "lab_check": "We found no measured thermodynamic level or formation energy of this defect in an amorphous film, so those and their trends with composition are unchecked. In crystalline ZnO, each method makes the vacancy deep, with no stable +1 charge, as is observed. Its filled level's depth there was 32% (1.0 eV) less than its absorption peak's energy in HSE06, which misses our bar of 0.8 eV, and 9 to 11% less in DD-PBE0 and HISS. With no bar set, 53 neutral vacancies' filled levels in amorphous InGaZnO₄ were compared with the mean optical depths of states in two sorts of transistor, which were put down to vacancies only by comparison with DFT. On average HSE06's were 17 and 31% too shallow, DD-PBE0's 36 and 13% too deep, and HISS's within 15%. HSE06's gap of amorphous InGaZnO₄ is 21% under measured ones, and DD-PBE0's and HISS's are 8 to 9% over.", "cell": {"atoms": "In18 Ga18 Zn36 O90", "side_Å": 12.73, "film's_density_g/cm³": 5.67}, "site": "cell 8, site 130 (InGaZn2), an O that was chosen at random, apart from its cell's others", "that_O_in_the_perfect_film": {"its_metals_(and_how_many_O_each_has)": "Ga at 1.84 Å (4 O), Zn at 2.01 Å (4 O), Zn at 2.09 Å (5 O), In at 2.26 Å (6 O)", "Bader_charge_e": -1.31, "electron's_potential_energy_over_the_mean_at_O_eV": -0.44, "atoms_within_3.5_Å_xyz": "O 0.00 0.00 0.00; Ga 0.91 0.48 1.53; Zn 1.05 0.03 -1.71; Zn -1.82 0.97 -0.34; In -0.94 -2.02 -0.35; O -2.08 -0.68 -1.59; O 0.32 -1.78 -2.16; O 1.25 2.27 1.19; O -0.14 -0.11 2.90; O -0.63 2.82 -1.05; Ga 1.16 2.90 -0.51; O -2.44 -1.84 1.13; O 2.61 -0.05 2.01; O 0.16 1.14 -3.13; O 2.91 -0.11 -1.80"}, "cell's_gap_eV": {"r²SCAN": 1.32, "HSE06": 2.43, "DD-PBE0": 3.41, "HISS": 3.34, "HSE06, relaxed": 2.46}, "calculated_static_permittivity_in_the_correction": 11.5, "charges": [{"charge": "+2", "starting_structures": "29, of which 13 went to another place or bonding", "film's_change": {"furthest_move": "O by 1.67 Å", "move_over_0.5_Å": "9 O, 4 Zn and 1 In", "bonds_broken": "4 In–O and 7 Zn–O", "bonds_made": "2 In–O, 1 Ga–O and 6 Zn–O"}, "atoms_within_3.5_Å_xyz": "O 1.14 1.23 -0.08; O 0.18 -1.01 1.76; Ga 1.34 0.38 1.50; In -0.74 -1.98 0.01; Zn 1.26 0.08 -1.73; O -1.88 -0.74 -1.40; O 0.47 -1.71 -1.77; Zn -2.89 0.45 -0.25; Ga 1.19 2.84 -0.93; O 0.30 1.04 -3.15; O -2.58 -1.86 1.04; O -0.54 3.07 -1.49", "formation_energy_eV": {"r²SCAN": 3.32, "HSE06": 3.53, "DD-PBE0": 4.39, "HISS": 4.42, "HSE06, relaxed": 3.63}, "of_which_the_images'_correction_in_r²SCAN_eV": 0.38, "a_lower_form_one_hop_away": {"hop": "the vacancy moves", "barrier_in_r²SCAN_eV": 0.45, "formation_energy_eV": {"r²SCAN": 3.26, "HSE06": 3.49, "DD-PBE0": 4.35, "HISS": 4.39, "HSE06, relaxed": 3.53}}}, {"charge": "+1", "starting_structures": "6, of which 3 gave electrons to the conduction band", "trapped_electrons": {"of_the_highest_filled_level": "Ga with 3 O has 30% (and gains 0.53 e), Zn with 3 O has 10% (and gains 0.14 e)", "closest_of_those_metals": "Ga–Zn at 3.17 Å, against 3.28 in the perfect film"}, "film's_change": {"furthest_move": "Zn by 1.25 Å", "move_over_0.5_Å": "1 Zn", "bonds_broken": "2 Zn–O", "bonds_made": "2 Zn–O"}, "trapped_electrons'_Kohn–Sham_level_eV": {"r²SCAN": -0.92, "HSE06": -1.56, "DD-PBE0": -2.47, "HISS": -2.2, "HSE06, relaxed": -1.5}, "formation_energy_eV": {"r²SCAN": 4.28, "HSE06": 4.41, "DD-PBE0": 4.88, "HISS": 5.1, "HSE06, relaxed": 4.44}, "of_which_the_images'_correction_in_r²SCAN_eV": 0.13}, {"charge": "0", "starting_structures": "39, of which 7 gave electrons to the conduction band and 1 went to another place or bonding", "trapped_electrons": {"of_the_highest_filled_level": "Ga with 3 O has 21% (and gains 0.65 e), In with 4 O has 16% (and gains 0.53 e)", "closest_of_those_metals": "Ga–In at 2.67 Å, against 3.63 in the perfect film"}, "film's_change": {"furthest_move": "Zn by 1.29 Å", "move_over_0.5_Å": "2 Zn and 1 In", "bonds_broken": "2 Zn–O", "bonds_made": "2 Zn–O"}, "atoms_within_3.5_Å_xyz": "Ga 0.91 0.22 1.31; In -0.47 -1.54 -0.16; O -1.91 -0.77 -1.54; O 1.10 2.08 1.05; Zn 1.43 0.11 -2.26; O 0.52 -1.60 -2.22; O -0.08 -0.20 2.87; Zn -2.91 0.29 -0.16; O -2.45 -1.58 1.00; Ga 1.14 2.86 -0.58; O -0.58 2.97 -1.27; O 2.64 -0.08 1.97; O 0.24 1.15 -3.28; O -0.15 -3.40 0.80", "trapped_electrons'_Kohn–Sham_level_eV": {"r²SCAN": -1.04, "HSE06": -1.75, "DD-PBE0": -2.66, "HISS": -2.37, "HSE06, relaxed": -1.76}, "formation_energy_eV": {"r²SCAN": 3.64, "HSE06": 3.42, "DD-PBE0": 3.47, "HISS": 3.69, "HSE06, relaxed": 3.43}, "a_lower_form_one_hop_away": {"hop": "the vacancy moves", "barrier_in_r²SCAN_eV": 1.59, "formation_energy_eV": {"r²SCAN": 3.41, "HSE06": 3.19, "DD-PBE0": 3.29, "HISS": 3.69, "HSE06, relaxed": 3.18}}}], "level_(+2/0)_from_the_conduction_edge_eV": {"r²SCAN": 0.16, "HSE06": -0.06, "DD-PBE0": -0.46, "HISS": -0.37, "HSE06, relaxed": -0.1}, "that_level_with_the_lower_forms_one_hop_away_eV": {"r²SCAN": 0.08, "HSE06": -0.15, "DD-PBE0": -0.53, "HISS": -0.35, "HSE06, relaxed": -0.18}, "stable_charge_at_the_conduction_edge,_before_any_hop": {"r²SCAN": "+2", "HSE06": "0", "DD-PBE0": "0", "HISS": "0", "HSE06, relaxed": "0"}, "those_methods_agree_on_it": false, "levels_with_every_charge_at_the_chosen_site_eV": {"(+2/+1)": {"r²SCAN": 0.96, "HSE06": 0.88, "DD-PBE0": 0.49, "HISS": 0.68, "HSE06, relaxed": 0.81}, "(+1/0)": {"r²SCAN": -0.64, "HSE06": -0.99, "DD-PBE0": -1.42, "HISS": -1.41, "HSE06, relaxed": -1.01}}, "correlation_energy_U_there,_the_second_electron's_level_less_the_first's_eV": {"r²SCAN": -1.6, "HSE06": -1.87, "DD-PBE0": -1.91, "HISS": -2.09, "HSE06, relaxed": -1.82}, "notes": ["At charge +2, it settled further once its search was pooled with another in this cell.", "At charge +2, the film doesn't go back once the defect is undone, but in r²SCAN stays 0.16 eV over where it began."], "note_on_the_runs": "A run of rough relaxations has up to four, with the time of all and the steps of the longest.", "run_times": ["rough r²SCAN relaxations of a search, in our DFT code, 44 runs (161 to 162 atoms): 45 to 634 s each on 8 vCPUs (AMD EPYC, Intel Xeon).", "relaxations with a learned potential, and not DFT, 2 runs (161 atoms): 3 to 7 s each on one shared H100.", "rough r²SCAN relaxations of a search, in our DFT code, 10 runs (161 to 162 atoms): 228 to 1,622 s each on 4 vCPUs (AMD EPYC, AMD EPYC 9755, Intel Xeon).", "r²SCAN relaxation and single point, in our DFT code, 6 runs (161 to 162 atoms): 201 to 669 s each on 8 vCPUs (AMD EPYC, AMD EPYC 9755, Intel Xeon).", "single points in HSE06, DD-PBE0, HISS, with the search for lower states, in our DFT code (161 atoms): 80 s on one H100.", "HSE06 relaxation and single point, in our DFT code (161 atoms): 40 s on one H100.", "single points in HSE06, DD-PBE0, HISS, with the search for lower states, in our DFT code, 3 runs (161 to 162 atoms): 41 to 128 s each on one H200.", "HSE06 relaxation and single point, in our DFT code, 3 runs (161 to 162 atoms): 20 to 59 s each on one H200.", "the molecule O₂ in each method, in our DFT code (2 atoms): 54 s on one H200.", "r²SCAN force constants by finite differences, in our DFT code (162 atoms): 238 s on 8 vCPUs (AMD EPYC).", "single points in r²SCAN, HSE06, DD-PBE0, HISS, with the search for lower states, in our DFT code (162 atoms): 154 s on one H200.", "single points in HSE06, with the search for lower states, in our DFT code (162 atoms): 38 s on one H200."]}